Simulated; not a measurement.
{"material": "ScZn on 6H-SiC(000-1)", "family": "contacts to silicon carbide", "design": {"semiconductor": "6H-SiC", "face": "(000-1)", "contact": "ScZn"}, "name": "ScZn on 6H-SiC(000-1)", "semiconductor": "6H-SiC", "semiconductor_face": "(000-1)", "contact": "ScZn", "contact_structure": "relaxed from COD 1527719", "contact_space_group": "Pm-3m", "spin": "none, so any magnetic order is left out", "terminating_element": null, "segregated_element": null, "method": "Periodic cells of alternating semiconductor and contact, each with two interfaces and its own orientation of the contact, which takes the strain. The learned potential PET-MAD chose each cell's endings and arrangement. Our DFT code then relaxed all but the semiconductor's middle in r²SCAN (PAW, 480 eV). A barrier joins r²SCAN's Fermi level to the bulk's HSE06 band edges through the electrostatic potential in that middle, with spin–orbit coupling in the valence edge. It is the named face's, and the interface energy is the mean of that face's and the opposite one's. The interface energy is against the bulk semiconductor and the strained contact, whose strain energy is the learned potential's, at the chemical potentials given, which are in the middle of any range that is left free, and against the pure element for any added atoms. That with no reservoir has each cell at the potentials that favour it least, of those that the two crystals allow. A relaxation has settled once its forces are under 0.12 eV/Å and the next step promises under 0.03 eV, or once they are under 0.35 eV/Å and two steps have gained under 0.03 eV.", "check_against_measurements": {"summary": "This method failed its comparison with measurements on such contacts. Against 8 published barriers of cleanly laid or reacted contacts on bare 6H-SiC, it was 0.39 eV off (root mean square), and 0.18 eV too high on average. Seven more, on oxygen-covered 3C-SiC, were 0.71 eV too low. Over all 15, the difference between two contacts was 0.51 eV off, which is worse than the 0.41 eV of predicting none, and had the right sign in only 12 of 23 pairs that differ by 0.2 eV or more. Most compounds, and interface energies, are unchecked. The calculated gaps are 0.11 to 0.14 eV under the measured ones in Hara's thesis (Kyoto University). So these values are this method's, and aren't known to be a real contact's.", "properties": {}}, "notes": ["with one cell, the barrier is that of the arrangement found, and another search could give a different one", "on this polar face the barrier is rough, as the potential's slope in the semiconductor's middle is followed in a straight line to the face", "every interface is clean and at 0 K; the search lets the outer 3 to 4 Å of each crystal mix, which for a reactive metal can take up most or all of the contact, as that may be only 11 Å thick", "the search is short and can miss the lowest arrangement, and the barriers have no image lowering or band bending", "the k-mesh is shifted to leave out the zone's centre, so states at a band's very edge aren't sampled; a negative barrier means that the Fermi level lies in the band, and its size is rough", "VASP supplied the band edges' small steps from the k-mesh to the true extrema, and the spin–orbit shift", "the search could add or remove outer atoms, so the element that meets the contact needn't be the one that usually ends this face"], "electron_barrier_eV": 0.78, "hole_barrier_eV": 2.13, "hse06_band_gap_eV": 2.91, "interface_energy_J_per_m2": 1.62, "interface_energy_with_no_reservoir_J_per_m2": 1.83, "values_are": "means over the cells", "cells_without_a_result": 0, "barrier_standard_error_eV": 0.27, "barrier_standard_error_is": "from the 0.27 eV by which such a contact's cells usually scatter", "chemical_potentials_against_the_elements_eV": {"Si": -0.36, "C": -0.36, "Sc": -0.43, "Zn": -0.43}, "cells": [{"contact_face": "(111)", "contact_strains_percent": [-0.2, -0.2], "area_angstrom2": 57.4, "formula": "C59Sc20Si56Zn19", "electron_barrier_eV": 0.78, "hole_barrier_eV": 2.13, "interface_energy_J_per_m2": 1.62, "rough_electron_barrier_at_the_opposite_face_eV": 1.16, "k_mesh": [4, 4, 1], "largest_force_eV_per_angstrom": 0.104, "relaxation_settled": true, "thickest_mixed_layer_angstrom": 0.2, "contact_atoms": 39, "contact_atoms_over_3.6_angstrom_from_the_semiconductors": 23, "structure_from_the_learned_potential": {"lattice_angstrom": [[6.153, 5.329, 0.0], [-7.692, 2.664, 0.0], [-0.074, 1.745, 33.078]], "species": ["Sc", "Sc", "Sc", "Zn", "Zn", "Zn", "Sc", "C", "Sc", "C", "C", "Sc", "Zn", "Si", "Si", "Si", "Si", "C", "C", "C", "C", "C", "C", "C", "Si", "Si", "Si", "Si", "Si", "Si", "Si", "Si", "Si", "Si", "C", "C", "C", "C", "C", "C", "C", "Si", "Si", "Si", "Si", "Si", "Si", "Si", "C", "C", "C", "C", "C", "C", "C", "Si", "Si", "Si", "Si", "Si", "Si", "Si", "C", "C", "C", "C", "C", "C", "C", "Si", "Si", "Si", "Si", "Si", "Si", "Si", "C", "C", "C", "C", "C", "C", "C", "Si", "Si", "Si", "Si", "Si", "Si", "Si", "C", "C", "C", "C", "C", "C", "C", "Si", "Si", "Si", "Si", "Si", "Si", "Si", "C", "C", "C", "C", "C", "C", "C", "Si", "Si", "Si", "Si", "Si", "Si", "Si", "C", "C", "C", "C", "C", "C", "C", "Sc", "Sc", "Sc", "Sc", "Sc", "Zn", "Zn", "Zn", "Zn", "Zn", "Zn", "Sc", "Sc", "Sc", "Zn", "Zn", "Zn", "Sc", "Sc", "Sc", "Zn", "Zn", "Zn", "Sc", "Sc", "Sc", "Zn", "Zn", "Zn"], "cartesian_positions_angstrom": [[-0.275, 4.372, -12.103], [-5.15, 3.202, -12.095], [3.904, 5.463, -11.871], [0.107, 1.577, -11.228], [-3.062, 5.185, -11.609], [1.343, 5.691, -10.428], [-1.841, 2.896, -10.042], [0.107, 3.888, -9.93], [2.148, 2.963, -10.143], [4.601, 6.027, -9.921], [-6.11, 3.51, -9.878], [-1.427, 7.161, -10.132], [-4.366, 2.572, -9.649], [0.048, 3.636, -8.007], [-1.543, 0.828, -8.029], [-6.192, 3.559, -7.964], [-3.137, 3.576, -7.784], [-1.512, 2.664, -7.406], [1.536, 2.675, -7.327], [-1.55, 7.986, -7.298], [-4.674, 2.666, -7.208], [0.027, 5.313, -7.192], [-3.084, 5.309, -7.119], [3.098, 5.363, -7.232], [3.161, 3.583, -7.834], [1.538, 6.194, -7.848], [-1.547, 6.13, -7.777], [-4.632, 2.663, -5.327], [-3.079, 5.324, -5.277], [-1.526, 2.661, -5.412], [0.01, 5.322, -5.322], [-0.0, 0.002, -5.377], [1.538, 2.67, -5.39], [3.087, 5.342, -5.346], [-6.161, 3.562, -4.734], [3.064, 3.559, -4.717], [-3.068, 3.53, -4.725], [-1.53, 6.225, -4.708], [-1.527, 0.898, -4.744], [-0.002, 3.54, -4.742], [1.543, 6.218, -4.71], [-6.153, 3.553, -2.831], [3.077, 3.553, -2.831], [-3.077, 3.553, -2.831], [-1.538, 6.217, -2.831], [-1.538, 0.888, -2.831], [0.0, 3.553, -2.831], [1.538, 6.217, -2.831], [0.0, 1.776, -2.204], [1.538, 4.441, -2.204], [-4.615, 4.441, -2.204], [4.615, 4.441, -2.204], [-3.077, 1.776, -2.204], [-1.538, 4.441, -2.204], [0.0, 7.105, -2.204], [0.0, 1.776, -0.317], [1.538, 4.441, -0.317], [-4.615, 4.441, -0.317], [4.615, 4.441, -0.317], [-3.077, 1.776, -0.317], [-1.538, 4.441, -0.317], [0.0, 7.105, -0.317], [-4.615, 2.664, 0.307], [-3.077, 5.329, 0.307], [-1.538, 2.664, 0.307], [0.0, 5.329, 0.307], [0.0, 0.0, 0.307], [1.538, 2.664, 0.307], [3.077, 5.329, 0.307], [-4.615, 2.664, 2.2], [-3.077, 5.329, 2.2], [-1.538, 2.664, 2.2], [0.0, 5.329, 2.2], [0.0, 0.0, 2.2], [1.538, 2.664, 2.2], [3.077, 5.329, 2.2], [0.0, 1.776, 2.831], [1.538, 4.441, 2.831], [-4.615, 4.441, 2.831], [4.615, 4.441, 2.831], [-3.077, 1.776, 2.831], [-1.538, 4.441, 2.831], [0.0, 7.105, 2.831], [0.001, 1.775, 4.716], [1.538, 4.44, 4.715], [-4.616, 4.438, 4.717], [4.616, 4.438, 4.714], [-3.077, 1.774, 4.716], [-1.54, 4.439, 4.716], [-0.001, 7.103, 4.717], [-6.155, 3.55, 5.352], [3.077, 3.552, 5.344], [-3.077, 3.549, 5.35], [-1.539, 6.214, 5.352], [-1.537, 0.886, 5.346], [-0.001, 3.552, 5.351], [1.538, 6.214, 5.35], [-1.534, 0.881, 7.221], [3.08, 3.553, 7.218], [0.001, 3.555, 7.228], [-1.547, 6.211, 7.231], [-3.083, 3.545, 7.229], [1.54, 6.219, 7.229], [-6.154, 3.545, 7.233], [1.54, 2.668, 7.843], [3.082, 5.332, 7.851], [-1.535, 2.656, 7.852], [-3.085, 5.318, 7.856], [-1.545, 7.986, 7.868], [-0.001, 5.33, 7.866], [-4.614, 2.658, 7.866], [1.577, 2.653, 9.719], [-1.535, 2.65, 9.729], [3.118, 5.335, 9.739], [-3.134, 5.324, 9.746], [-1.543, 7.93, 9.763], [0.003, 5.378, 9.749], [-4.64, 2.672, 9.76], [-6.162, 3.548, 10.371], [0.008, 3.552, 10.409], [-1.592, 6.186, 10.418], [3.078, 3.58, 10.416], [-3.08, 3.537, 10.416], [1.563, 6.226, 10.424], [-1.524, 0.875, 10.472], [-1.56, 4.487, 11.92], [0.105, 1.67, 11.924], [1.556, 4.403, 11.931], [-3.164, 1.841, 12.078], [4.584, 4.363, 12.489], [-4.746, 4.343, 12.488], [0.094, 7.033, 12.645], [-0.18, 3.356, 14.072], [-2.851, 4.219, 14.301], [2.118, 5.475, 14.3], [0.49, 0.56, 14.375], [2.377, 2.695, 15.011], [-0.629, 5.903, 15.067], [-1.947, 1.612, 15.213], [4.578, 4.249, 15.941], [-0.037, 3.424, 16.51], [-4.67, 2.537, 15.498], [-2.794, 4.199, 17.11], [0.617, 0.657, 17.138], [2.009, 5.348, 17.109], [-2.005, 1.645, 18.172], [-0.627, 5.919, 18.009], [2.429, 2.636, 18.04], [4.589, 4.298, 18.816], [-0.063, 3.416, 19.132], [-4.671, 2.486, 19.065], [-2.558, 4.482, 20.008], [0.24, 0.747, 20.051], [2.16, 5.038, 20.009]]}, "structure_relaxed_in_r2scan": {"lattice_angstrom": [[6.153, 5.329, 0.0], [-7.692, 2.664, 0.0], [-0.019, 1.768, 33.077]], "species": ["Sc", "Sc", "Sc", "Zn", "Zn", "Zn", "Sc", "C", "Sc", "C", "C", "Sc", "Zn", "Si", "Si", "Si", "Si", "C", "C", "C", "C", "C", "C", "C", "Si", "Si", "Si", "Si", "Si", "Si", "Si", "Si", "Si", "Si", "C", "C", "C", "C", "C", "C", "C", "Si", "Si", "Si", "Si", "Si", "Si", "Si", "C", "C", "C", "C", "C", "C", "C", "Si", "Si", "Si", "Si", "Si", "Si", "Si", "C", "C", "C", "C", "C", "C", "C", "Si", "Si", "Si", "Si", "Si", "Si", "Si", "C", "C", "C", "C", "C", "C", "C", "Si", "Si", "Si", "Si", "Si", "Si", "Si", "C", "C", "C", "C", "C", "C", "C", "Si", "Si", "Si", "Si", "Si", "Si", "Si", "C", "C", "C", "C", "C", "C", "C", "Si", "Si", "Si", "Si", "Si", "Si", "Si", "C", "C", "C", "C", "C", "C", "C", "Sc", "Sc", "Sc", "Sc", "Sc", "Zn", "Zn", "Zn", "Zn", "Zn", "Zn", "Sc", "Sc", "Sc", "Zn", "Zn", "Zn", "Sc", "Sc", "Sc", "Zn", "Zn", "Zn", "Sc", "Sc", "Sc", "Zn", "Zn", "Zn"], "cartesian_positions_angstrom": [[-0.251, 4.324, -12.076], [-5.225, 3.163, -12.134], [3.878, 5.374, -11.789], [0.052, 1.415, -11.286], [-3.104, 5.068, -11.539], [1.322, 5.716, -10.345], [-1.761, 2.844, -9.995], [0.105, 4.023, -9.885], [2.037, 2.925, -10.175], [4.668, 5.991, -9.903], [-6.131, 3.472, -9.881], [-1.359, 7.036, -10.164], [-4.326, 2.675, -9.671], [0.052, 3.669, -7.979], [-1.519, 0.809, -8.022], [-6.205, 3.556, -7.954], [-3.133, 3.569, -7.776], [-1.509, 2.667, -7.402], [1.532, 2.678, -7.326], [-1.545, 7.991, -7.254], [-4.67, 2.671, -7.199], [0.027, 5.335, -7.169], [-3.088, 5.312, -7.161], [3.099, 5.353, -7.25], [3.148, 3.581, -7.898], [1.54, 6.216, -7.833], [-1.544, 6.146, -7.793], [-4.634, 2.666, -5.32], [-3.083, 5.328, -5.304], [-1.522, 2.66, -5.407], [0.009, 5.328, -5.314], [0.002, 0.009, -5.362], [1.536, 2.671, -5.392], [3.087, 5.338, -5.357], [-6.157, 3.567, -4.719], [3.065, 3.559, -4.719], [-3.067, 3.537, -4.726], [-1.536, 6.226, -4.705], [-1.533, 0.897, -4.736], [-0.002, 3.545, -4.733], [1.546, 6.219, -4.704], [-6.153, 3.553, -2.831], [3.077, 3.553, -2.831], [-3.077, 3.553, -2.831], [-1.538, 6.217, -2.831], [-1.538, 0.888, -2.831], [0.0, 3.553, -2.831], [1.538, 6.217, -2.831], [0.0, 1.776, -2.204], [1.538, 4.441, -2.204], [-4.615, 4.441, -2.204], [4.615, 4.441, -2.204], [-3.077, 1.776, -2.204], [-1.538, 4.441, -2.204], [0.0, 7.105, -2.204], [0.0, 1.776, -0.317], [1.538, 4.441, -0.317], [-4.615, 4.441, -0.317], [4.615, 4.441, -0.317], [-3.077, 1.776, -0.317], [-1.538, 4.441, -0.317], [0.0, 7.105, -0.317], [-4.615, 2.664, 0.307], [-3.077, 5.329, 0.307], [-1.538, 2.664, 0.307], [0.0, 5.329, 0.307], [0.0, 0.0, 0.307], [1.538, 2.664, 0.307], [3.077, 5.329, 0.307], [-4.615, 2.664, 2.2], [-3.077, 5.329, 2.2], [-1.538, 2.664, 2.2], [0.0, 5.329, 2.2], [0.0, 0.0, 2.2], [1.538, 2.664, 2.2], [3.077, 5.329, 2.2], [0.0, 1.776, 2.831], [1.538, 4.441, 2.831], [-4.615, 4.441, 2.831], [4.615, 4.441, 2.831], [-3.077, 1.776, 2.831], [-1.538, 4.441, 2.831], [0.0, 7.105, 2.831], [0.001, 1.777, 4.716], [1.538, 4.443, 4.715], [-4.616, 4.44, 4.717], [4.616, 4.441, 4.713], [-3.077, 1.776, 4.715], [-1.54, 4.44, 4.716], [-0.0, 7.104, 4.718], [-6.155, 3.551, 5.349], [3.078, 3.554, 5.341], [-3.077, 3.551, 5.347], [-1.54, 6.216, 5.348], [-1.537, 0.888, 5.341], [-0.001, 3.555, 5.345], [1.538, 6.217, 5.348], [-1.535, 0.883, 7.222], [3.082, 3.559, 7.223], [0.002, 3.558, 7.229], [-1.548, 6.214, 7.234], [-3.083, 3.549, 7.232], [1.544, 6.222, 7.235], [-6.155, 3.548, 7.237], [1.54, 2.674, 7.838], [3.086, 5.336, 7.855], [-1.532, 2.658, 7.848], [-3.086, 5.321, 7.857], [-1.547, 7.989, 7.863], [-0.002, 5.333, 7.861], [-4.614, 2.662, 7.862], [1.578, 2.66, 9.714], [-1.544, 2.645, 9.728], [3.108, 5.337, 9.757], [-3.128, 5.332, 9.755], [-1.55, 7.938, 9.763], [0.004, 5.378, 9.747], [-4.64, 2.672, 9.762], [-6.163, 3.555, 10.348], [0.004, 3.554, 10.405], [-1.582, 6.192, 10.412], [3.074, 3.582, 10.407], [-3.072, 3.534, 10.403], [1.558, 6.222, 10.402], [-1.531, 0.885, 10.472], [-1.57, 4.482, 11.904], [0.131, 1.66, 11.9], [1.538, 4.408, 11.97], [-3.24, 1.869, 12.134], [4.555, 4.391, 12.638], [-4.704, 4.56, 12.563], [-0.038, 6.926, 12.678], [-0.209, 3.331, 14.031], [-2.863, 4.2, 14.326], [2.141, 5.485, 14.332], [0.524, 0.552, 14.377], [2.347, 2.724, 15.07], [-0.625, 5.871, 15.12], [-1.92, 1.604, 15.259], [4.588, 4.233, 16.016], [-0.05, 3.404, 16.522], [-4.662, 2.542, 15.464], [-2.813, 4.19, 17.146], [0.653, 0.632, 17.167], [2.021, 5.348, 17.141], [-1.947, 1.594, 18.164], [-0.636, 5.891, 18.037], [2.415, 2.649, 18.04], [4.599, 4.267, 18.868], [-0.069, 3.402, 19.156], [-4.626, 2.457, 19.134], [-2.524, 4.465, 20.093], [0.227, 0.75, 20.036], [2.176, 5.005, 19.997]]}}], "notes_on_the_results": {"notes": ["the search could add or remove atoms at the chemical potentials given, as if from a reservoir, and the interface energy includes what that gained; had the two crystals been their only source, with pure elements left over, the same cells would give 1.83 J/m², or less if those elements reacted in turn"]}, "run_times": ["structure search with the learned potential PET-MAD, 2 runs (154 to 186 atoms): 705 to 939 s each on 16 vCPUs (AMD EPYC).", "r²SCAN relaxation in our DFT code (154 atoms): 220 s on 16 vCPUs (Intel Xeon).", "r²SCAN single point in our DFT code (154 atoms): 391 s on 16 vCPUs (AMD EPYC)."]}